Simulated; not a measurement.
{"formula": "Ca2P2S6", "space_group": "R-3", "property": "spin–orbit splittings at the band edges", "method": {"name": "r²SCAN with spin–orbit coupling", "program": "dft", "known_error": "In our tests on 11 semiconductors with no atom heavier than tellurium, r²SCAN's split-off energies were typically 5% under the measured ones (in Carrier and Wei, arXiv:cond-mat/0403409), while its gaps are usually too narrow, and its spin splittings have had only one test against measurement (Sakano et al., arXiv:1205.3005)."}, "notes": ["The bands, and so the gap, were made self-consistent with spin–orbit coupling, with no atom moved.", "The crystal has an inversion, which with time reversal keeps every level twofold, so no band's spins are split.", "Coordinates of k are in the reciprocal axes of the conventional cell.", "The remaining notes are on the crystal's structure and ground state.", "The gap in r²SCAN+rVV10 is typically 20 to 30% too narrow, by our tests."], "caution": "The crystal's structure or ground state is in some doubt; see the notes after the results.", "structure": {"cell": {"a": 6.496, "c": 19.384}, "sites": [["Ca", "6c", 0, 0, 0.1831], ["P", "6c", 0, 0, 0.443], ["S", "18f", 0.0431, 0.32, 0.5861]], "relaxed_in": "r²SCAN+rVV10", "starting_structure": "a calculated one from the Open Quantum Materials Database"}, "values": {"r²SCAN_gap_without_the_coupling_eV": 3.08, "r²SCAN_gap_with_the_coupling_eV": 3.08, "valence_top_at": "zone-boundary point k = (0, 0.5, 1)", "conduction_bottom_at": "near k = (0.32, 0.32, 0.33)", "valence_spin_splitting_meV": 0, "valence_spin_splitting_coefficient_α_eV_Å": 0, "conduction_spin_splitting_meV": 0, "conduction_spin_splitting_coefficient_α_eV_Å": 0}, "ground_state": {"method": "r²SCAN+rVV10", "program": "dft", "energy_above_hull_meV_per_atom": 74, "magnetic_order": "none"}, "notes_on_the_results": {"notes": ["Without the coupling, neither edge is a threefold level that lies clear of the other bands, so no split-off energy is given.", "The remaining notes are on the crystal's structure and ground state.", "The crystal lies 74 meV per atom above another structure of this formula, one from the Materials Project in space group P2_1/c."]}, "run_times": {"this_property": ["r²SCAN single point, 2 runs (10 atoms): 6 s (50 k-points) and 10 s (196 k-points) on 4 vCPUs (AMD EPYC).", "r²SCAN single point with band energies, 3 runs (10 atoms, 50 k-points): from 9 s (bands at 30 k-points) to 14 s (bands at 52 k-points) on 4 vCPUs (AMD EPYC), summing to 37 s.", "r²SCAN+SOC single point with band energies (10 atoms, 50 k-points, with a search for the band edges over many further k-points): 9 s on 16 vCPUs (AMD EPYC).", "Together these used 5.9 vCPU-minutes."]}}